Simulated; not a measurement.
{"formula": "Rb7Au3O2", "space_group": "I4/mmm", "property": "spin–orbit splittings at the band edges", "method": {"name": "r²SCAN with spin–orbit coupling", "program": "dft", "known_error": "In our tests on 11 semiconductors with no atom heavier than tellurium, r²SCAN's split-off energies were typically 5% under the measured ones (in Carrier and Wei, arXiv:cond-mat/0403409), while its gaps are usually too narrow, and its spin splittings have had only one test against measurement (Sakano et al., arXiv:1205.3005)."}, "notes": ["The bands, and so the gap, were made self-consistent with spin–orbit coupling, with no atom moved.", "The crystal has an inversion, which with time reversal keeps every level twofold, so no band's spins are split.", "Coordinates of k are in the reciprocal axes of the conventional cell.", "The remaining notes are on the crystal's structure and ground state.", "In an intermetallic compound, boride, carbide or silicide of a transition metal, the gap in r²SCAN can be too wide as well as too narrow."], "structure": {"cell": {"a": 5.498, "c": 28.124}, "sites": [["Rb", "2a", 0, 0, 0], ["Rb", "4e", 0, 0, 0.1932], ["Rb", "8g", 0, 0.5, 0.0958], ["Au", "2b", 0, 0, 0.5], ["Au", "4e", 0, 0, 0.3188], ["O", "4e", 0, 0, 0.099]], "relaxed_in": "r²SCAN", "starting_structure": "a calculated one from the Alexandria database"}, "values": {"r²SCAN_gap_without_the_coupling_eV": 0.45, "r²SCAN_gap_with_the_coupling_eV": 0.4, "valence_top_at": "zone-boundary point k = (0, 0, 1)", "conduction_bottom_at": "zone-boundary point k = (0.5, 0, 0.5)", "valence_spin_splitting_meV": 0, "valence_spin_splitting_coefficient_α_eV_Å": 0, "conduction_spin_splitting_meV": 0, "conduction_spin_splitting_coefficient_α_eV_Å": 0}, "ground_state": {"method": "r²SCAN", "program": "dft", "energy_above_hull_meV_per_atom": 19, "magnetic_order": "none"}, "notes_on_the_results": {"notes": ["Without the coupling, neither edge is a threefold level that lies clear of the other bands, so no split-off energy is given."]}, "run_times": {"this_property": ["r²SCAN+SOC single point with band energies (12 atoms, 49 k-points, with a search for the band edges over many further k-points): 22 s on 16 vCPUs (Intel Xeon)."]}}